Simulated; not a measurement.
{"formula": "Hf2CoPt", "space_group": "Cmcm", "property": "relaxed structure and formation energy", "method": {"name": "r²SCAN", "program": "dft", "known_error": "On magnetic metals in our tests, it missed measured formation enthalpies by 0.08 eV per atom and volumes by 2% on average. Its competing phases and elements may have used any of our builds. Put on one zero, their energies agreed within 0.13 meV per atom in nine of ten, but about one magnetic run in fifty ended in another state."}, "notes": ["A learned potential took the relaxation's first steps, and DFT finished it. No distortion of lower symmetry was looked for, except any that an order of spins or orbitals brings, so the crystal may be unstable against one.", "The values with spin–orbit coupling rest on a further run, with no atom moved and the spins started along c. All the others leave it out.", "The hull is built from a list of measured and predicted phases of these elements, in the same method. Most of those were relaxed by a learned potential and then loosely by DFT, which in a few left the potential's cell as it was.", "In our tests the cohesive energies of 22 transition metals missed by 0.4 eV per atom on average, and a compound carries its elements' errors in proportion.", "The states at the Fermi level are averaged over about 0.1 eV.", "A label such as Hf1 counts that element's sites, in the structure's order.", "The formation energy is relative to hcp Hf, ferromagnetic fcc Co (lower in r²SCAN than its usual form) and fcc Pt.", "Our list of phases has no other structure of this formula, so none was compared.", "r²SCAN puts the magnetic metals Cr, Fe and Co too low in energy beside many of their compounds, so one that has been made can seem unstable, most of all where that element is among its competing phases. In our tests, the formation energies of CoSb, Co₂P, Zr₂Co, HfCo₂, FeGe, FeSi and Cr₃Si lay about 0.1 to 0.2 eV per atom above measured ones, but those of Pt's alloys with Cr or Fe (CrPt₃, FePt, FePt₃ and Fe₃Pt) lay about as far below.", "r²SCAN can give a metal moments that are too large, or that the real one lacks, and can choose the wrong order."], "caution": "Some of these results are doubtful; see the notes after them.", "values": {"formation_energy_eV_per_atom": -0.767, "energy_above_hull_meV_per_atom": 50, "cohesive_energy_eV_per_atom": 6.55, "band_gap_eV": 0.0, "states_at_fermi_level_per_eV_per_atom": 0.42, "unenhanced_sommerfeld_coefficient_mJ_per_K2_per_mol_of_atoms": 0.99, "density_g_per_cm3": 14.51, "volume_Å3_per_atom": 17.48, "magnetic_order": "antiferromagnetic", "kind_of_order_is_decided_in_this_method": false, "net_moment_μB_per_formula_unit": 0.0, "formation_energy_with_spin_orbit_eV_per_atom": -0.772, "band_gap_with_spin_orbit_eV": 0.0, "states_at_fermi_level_with_spin_orbit_per_eV_per_atom": 0.44, "dimensions_of_bonding": 3, "is_polar": false, "nearest_neighbours_Å": {"Hf–Pt": 2.72, "Hf–Co": 2.75}, "neighbours": {"Hf1": "2 Pt at 2.72 Å, 6 Co (4 at 2.75 and 2 at 2.82 Å) and 6 Hf (2 at 3.07, 2 at 3.27 and 2 at 3.42 Å)", "Hf2": "5 Pt at 2.78 Å, 2 Co at 2.95 Å and 8 Hf (2 at 3.27, 2 at 3.42 and 4 at 3.61 Å)", "Co": "8 Hf (4 at 2.75, 2 at 2.82 and 2 at 2.95 Å), 2 Pt at 2.99 Å and 4 Co (2 at 3.27 and 2 at 3.30 Å)", "Pt": "7 Hf (2 at 2.72 and 5 at 2.78 Å) and 2 Co at 2.99 Å"}, "shortest_distances_of_other_pairs_Å": {"Pt–Pt": 3.27}, "lowest_mixture_of_other_formulas": [{"formula": "HfCo", "space_group": "Pm-3m", "share_of_atoms": 0.5, "formation_energy_eV_per_atom": -0.412, "structure_is_from": "the Materials Project"}, {"formula": "HfPt", "space_group": "Cmcm", "share_of_atoms": 0.5, "formation_energy_eV_per_atom": -1.221, "structure_is_from": "the Materials Project"}], "energy_above_that_mixture_meV_per_atom": 50}, "structure": {"cell": {"a": 3.269, "b": 19.401, "c": 4.411}, "sites": [["Hf", "4c", 0, 0.0551, 0.25], ["Hf", "4c", 0, 0.8102, 0.25], ["Co", "4c", 0, 0.4367, 0.25], ["Pt", "4c", 0, 0.6671, 0.25]], "relaxed_in": "r²SCAN", "before_relaxation": {"source": "a calculated one from the Alexandria database", "space_group": "Cmcm", "cell": {"a": 3.417, "b": 19.351, "c": 4.238}, "sites": [["Hf", "4c", 0, 0.0558, 0.25], ["Hf", "4c", 0, 0.8087, 0.25], ["Co", "4c", 0, 0.4438, 0.25], ["Pt", "4c", 0, 0.6661, 0.25]]}}, "notes_on_the_results": {"notes": ["The magnetic order is undecided, since the lowest states are too close to rank with confidence."]}, "run_times": {"relaxation_and_ground_state": ["The learned potential PET-OMat, first guess at the structure, which DFT may not use (8 atoms): 11 s on 4 vCPUs (Intel Xeon).", "r²SCAN single point, 5 runs (8 atoms): from 10 s (80 k-points, spin-polarised) to 30 s (384 k-points, spin-polarised, light settings) on 4 vCPUs (AMD EPYC), summing to 89 s.", "r²SCAN single point, 10 runs (spin-polarised): from 25 s (8 atoms, 640 k-points) to 3.0 min (32 atoms, 108 k-points, light settings) on 16 vCPUs (Intel Xeon), summing to 12 min.", "r²SCAN relaxation, 2 runs (spin-polarised): 33 s (8 atoms, 384 k-points, 6 steps) and 4.7 min (16 atoms, 320 k-points, 5 steps) on 16 vCPUs (Intel Xeon).", "r²SCAN single point with band energies (16 atoms, 320 k-points, bands at 184 k-points, spin-polarised): 2.7 min on 16 vCPUs (Intel Xeon).", "r²SCAN single point with density of states (16 atoms, 70 k-points, 560-point k-mesh for the density of states, spin-polarised): 26 s on 16 vCPUs (AMD EPYC).", "r²SCAN+SOC single point with density of states (16 atoms, 70 k-points, 560-point k-mesh for the density of states): 4.8 min on 16 vCPUs (Intel Xeon).", "Together these used 6.7 vCPU-hours."]}}